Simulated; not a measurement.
{"material": "amorphous Sb₆₀Te₄₀", "nominal_atomic_percent": {"Sb": 60.0, "Te": 40.0}, "how_its_cells_were_made": "A learned potential (a NEP) cooled 6 melts of about 100 atoms (starting temperature 1200 K) at 2.1 to 6.3 K/ps, under 0.3 GPa, and another, PET-MAD, annealed them. VASP, in r²SCAN+rVV10 without spin, then relaxed each glass's atoms and volume at 0 K. The melts were cooled under a load, which was chosen to bring six trial glasses near their measured densities. So fast a quench leaves more disorder than a real glass has, and the composition may really crystallise or unmix.", "cell": "Number 4 of 6. One cell's values scatter about the glass's.", "atoms_in_the_cell": {"Sb": 60, "Te": 40}, "structure": {"method": "A learned potential's quench, last relaxed in r²SCAN+rVV10 by our DFT code.", "cubic_cell_side_angstrom": 15.044, "positions_angstrom": {"Sb": [[5.13, 4.79, 6.79], [11.46, 13.73, 3.54], [9.96, 5.43, 7.96], [4.5, 8.44, 12.9], [7.55, 8.43, 2.81], [2.34, 12.91, 6.8], [4.54, 14.72, 6.19], [7.06, 4.25, 2.83], [5.36, 0.19, 0.59], [12.21, 2.51, 10.78], [6.93, 13.06, 6.22], [12.91, 8.48, 8.6], [7.99, 0.51, 7.24], [9.89, 11.72, 12.53], [8.15, 13.09, 14.42], [14.23, 13.77, 4.41], [0.28, 0.92, 2.84], [1.63, 7.36, 5.19], [3.08, 4.35, 12.77], [7.39, 5.53, 12.14], [1.83, 5.59, 9.0], [14.84, 11.09, 11.37], [9.47, 1.6, 10.95], [8.72, 9.26, 13.53], [13.79, 2.04, 13.91], [7.44, 9.37, 7.02], [8.2, 12.38, 10.21], [6.53, 7.05, 14.51], [8.57, 7.97, 10.93], [0.37, 8.32, 10.09], [1.51, 6.81, 14.15], [3.19, 6.05, 3.15], [13.0, 1.3, 6.24], [10.9, 5.67, 3.68], [4.57, 12.62, 12.21], [5.56, 11.46, 2.88], [9.96, 14.46, 9.1], [1.08, 13.39, 14.48], [13.28, 12.57, 7.4], [0.59, 4.89, 1.13], [9.1, 6.35, 1.48], [5.86, 6.46, 4.18], [11.52, 3.08, 2.38], [13.89, 3.14, 4.14], [1.08, 0.81, 9.7], [13.37, 15.02, 10.03], [10.89, 7.9, 14.84], [9.18, 2.67, 0.08], [14.35, 6.59, 12.23], [6.35, 2.37, 13.95], [0.49, 8.98, 0.71], [0.47, 4.93, 6.35], [7.7, 0.45, 2.28], [2.19, 10.51, 4.01], [6.06, 1.92, 4.21], [4.74, 9.76, 5.17], [14.47, 11.58, 2.46], [12.46, 11.86, 0.25], [7.92, 12.92, 3.55], [12.89, 9.77, 4.17]], "Te": [[3.24, 13.11, 3.21], [3.88, 1.73, 2.45], [11.33, 6.53, 10.34], [13.24, 9.78, 13.4], [10.9, 12.16, 5.88], [2.14, 11.01, 13.5], [13.05, 6.56, 6.42], [10.34, 1.14, 4.51], [8.9, 4.29, 5.12], [1.47, 2.44, 14.93], [8.21, 3.62, 9.31], [3.7, 7.22, 7.33], [3.5, 3.28, 8.71], [12.99, 4.62, 0.09], [0.89, 1.19, 6.94], [9.93, 4.7, 13.2], [13.81, 13.96, 12.68], [6.9, 14.5, 12.3], [4.26, 6.34, 11.05], [6.08, 9.67, 10.91], [5.66, 11.55, 14.63], [10.59, 0.57, 13.89], [10.79, 10.03, 1.71], [14.31, 7.52, 2.93], [12.35, 11.48, 9.9], [13.15, 0.39, 1.11], [3.1, 3.75, 5.0], [4.76, 2.5, 11.42], [9.57, 10.32, 8.61], [14.68, 10.23, 6.59], [9.3, 8.65, 5.01], [2.96, 14.9, 13.06], [5.1, 4.66, 0.26], [4.07, 10.86, 7.69], [3.18, 8.99, 1.78], [5.59, 0.16, 8.79], [0.43, 4.08, 11.28], [7.33, 6.78, 8.2], [2.02, 13.15, 9.62], [12.54, 3.45, 8.12]]}}, "density": {"method": "The volume that VASP's r²SCAN+rVV10 gave after the learned potential's quench.", "known_error": "It was about 4% under the measured density in 32 chalcogenide glasses and films.", "g_per_cm3": 6.05}, "thermal_conductivity": {"method": "Calculated by the harmonic theory of Allen and Feldman, in r²SCAN+rVV10 without spin, by our plane-wave PAW DFT code. That relaxed the cell's atoms again at its volume, to 0.003 eV/Å, and found its force constants by perturbation theory, at 300 eV and Γ. They were interpolated to 4×4×4 wavevectors. The long-ranged forces of the Born charges are left out in this cell, where the filled and empty levels at that k-point, which may be a defect's, lie within 0.5 eV, and the levels there are smeared by 0.05 eV. A mode's diffusivity sums its couplings to the others by the heat flux, and we gave that sum's delta function a Gaussian's standard deviation of 0.28 meV, which is four spacings of the lower half of the modes. The modes have Bose–Einstein statistics, and the structure is frozen at every temperature. Anharmonicity, the long free paths of sound waves, any electrons' heat and a film's interfaces are left out.", "known_error": "It usually reads low, and it failed its check on changes. For about 35 chalcogenide glasses and films at room temperature, it gave a median of about 0.75 of the measured value, and 0.6 to 1.15 for eight in ten. Most bulk selenides read about 0.7, as did Ge₂Sb₂Te₅, the best-measured film, while one laboratory's films and two Te-rich glasses mostly read high. It followed the changes among bulk Ge–Ga–Se glasses, but among like tellurides it did worse than assuming none. Other temperatures are unchecked, and many such glasses soften or crystallise below 600 K.", "at_300_k_w_per_m_k": 0.172, "along_x_y_and_z_at_300_k_w_per_m_k": [0.162, 0.165, 0.191], "by_temperature_w_per_m_k": {"100 K": 0.161, "150 K": 0.168, "200 K": 0.171, "250 K": 0.172, "300 K": 0.172, "400 K": 0.173, "500 K": 0.174, "600 K": 0.174}}, "notes_on_the_results": {"remarks": ["6 of the 6 melts showed Bragg peaks at first, and ended amorphous only when cooled again, faster."]}, "run_times": ["r²SCAN+rVV10 relaxation, perturbation theory and Allen–Feldman sums in our DFT code (100 atoms): 2,984 s on 16 vCPUs (AMD EPYC)."]}